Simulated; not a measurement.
{"material": "amorphous SiO₂/largely crystalline HfO₂ with an oxide layer of 75% Tb and 25% Y", "family": "dipole layers between amorphous silica and largely crystalline hafnia", "design": {"dopant": "Tb", "codopant": "Y", "share": 25}, "added_cations_1e14_per_cm2": {"Tb": 5.44, "Y": 1.81}, "method": "Learned potentials made this structure. NEP89 quenched the two films, and PET-MAD relaxed them, and then, with every mass set to 25 u, melted the middle of the stack at 5000 K, held it at 3200 K for 4.5 ps, cooled it to 1400 K in 9 ps and then to 100 K, and relaxed it. r²SCAN in our DFT code at 500 eV (PAW, Γ point, dipole correction) then relaxed it for up to 12 steps, towards 0.12 eV/Å. Atoms tagged 0 stayed where the potentials put them, and those tagged 2 moved as one body. The undoped stacks' and crystalline oxides' values were calculated beforehand in our DFT code, with the same PAW files. A threshold shift is the vacuum step of a blank, which is the same stack with a layer of HfO₂, less this stack's. The learned potential is poor for open 4f shells, so it melted Y in place of Tb, and only the DFT relaxation tells the two apart. There Tb is trivalent, with its 4f electrons held in the core, so their levels are left out of the gap.", "check_against_measurements": "This method missed its check: for six elements, differences between mean shifts were 0.32 V off, where 0.25 was allowed and predicting no change gives 0.44. That supports a large change's direction, and not its size. The other quantities are unchecked. No measured shift was compared for Tb. Measured with Y alone, in other stacks: −0.14 V for 0.1 nm of its oxide, and −0.22 V for 0.7 nm (Zheng et al., IEEE Transactions on Electron Devices, 2022).", "limits": "There is no silicon channel, gate metal or fixed charge, and the layer was put at the interface by hand. The potentials have no explicit long-range electrostatics. PET-MAD's energies favour large dipoles more than r²SCAN's do, so it probably exaggerates differences between layers. The slab's free faces can set its gap. The melt's height is fixed by an assumed volume for each oxide, which the added thickness mostly repeats.", "note": "This is one small glass. Its step scatters from glass to glass by 0.6 to 1.2 V, depending on the layer, so only the mean of many is a prediction. A state's shares are as our DFT code divides it among the atoms, and another division would give other shares.", "caution": "Some of these results are doubtful; see the notes after them.", "zero_of_the_shifts": "The blank only adds HfO₂ to HfO₂, which should shift nothing, yet its vacuum step lies 0.26 ± 0.05 V from that of the stack with no layer, for an unknown cause. So the zero of these shifts is unsure by about that much, and those from the blank were mostly more negative than the measured ones.", "threshold_shift_of_all_cells_V": {"mean": -0.45, "standard_error": 0.07, "cells": 126, "mean_from_the_stack_with_no_layer": -0.193}, "r2SCAN": {"vacuum_step_hafnia_less_silica_eV": -1.754, "slab_gap_eV": 3.934, "highest_filled_state_shares": {"O": 0.95, "Si": 0.02, "Hf": 0.01, "Tb": 0.01, "Y": 0.0}, "lowest_empty_state_shares": {"O": 0.39, "Si": 0.0, "Hf": 0.61, "Tb": 0.0, "Y": 0.0}, "threshold_shift_V": 0.738, "largest_force_left_eV_per_angstrom": 0.101, "dopants": {"Tb": {"effective_coordination_number": 5.7, "oxygen_bond_angstrom": 2.309, "share_of_its_oxygens_on_Si": 0.32, "share_of_its_oxygens_on_Hf": 0.81}, "Y": {"effective_coordination_number": 4.78, "oxygen_bond_angstrom": 2.223, "share_of_its_oxygens_on_Si": 0.33, "share_of_its_oxygens_on_Hf": 0.67}}, "Si_O_Si_bridges": 38, "oxygens_on_one_Si": 20, "O_O_bonds": 0}, "structure_from_the_learned_potentials": {"cell_angstrom": [10.5, 10.5, 29.0], "elements": "O Si O O O Si Si Si Si O O Si O O O O Si O O O O O O Si O Si O O O O O Si O O O O Si O O Si O O Si O Si Si O O O Si Si Si Si O Si Si O Si O O O Si Si O O O O O O O O O O Hf O O O Hf Hf Hf O O O Hf O O O O Hf Hf Hf Hf O Hf Hf O O O O O Hf Hf O O O Hf Hf Hf O O O O O O O Hf O O O O O O O Hf O O Hf Hf Hf O O Hf O O O O Hf O O O O O O Hf O Tb O Tb O O O Tb Y O O O O Y O O Tb Tb O Tb", "tags": "10011101111111000001100011010111011110101011100001010001110100000111000122221112212121111111212211222121222122221112111221121212211122112211221211111111111111111111", "positions_angstrom": [[3.032, 3.339, 14.241], [4.524, 10.298, 5.738], [1.972, 4.996, 6.284], [0.663, 9.432, 12.633], [9.706, 2.877, 10.437], [0.728, 2.961, 10.921], [3.104, 3.962, 6.855], [0.123, 0.308, 20.054], [5.443, 0.472, 13.555], [0.961, 8.402, 10.184], [5.308, 9.878, 12.328], [9.552, 6.623, 12.033], [1.338, 1.66, 10.192], [7.41, 2.317, 9.461], [4.598, 0.019, 7.376], [3.506, 0.895, 5.075], [0.924, 6.164, 6.75], [7.426, 4.479, 6.132], [9.435, 8.549, 8.448], [0.538, 4.716, 17.83], [5.565, 2.058, 13.177], [1.912, 10.171, 6.68], [0.801, 6.593, 8.319], [9.848, 1.529, 6.083], [8.802, 7.817, 12.782], [4.644, 8.677, 11.452], [3.828, 8.836, 5.514], [8.144, 1.776, 12.017], [4.62, 3.964, 6.188], [1.582, 5.879, 15.602], [3.898, 5.289, 10.863], [10.404, 7.539, 9.312], [3.237, 8.404, 8.033], [1.568, 4.266, 10.379], [5.303, 7.258, 11.915], [3.455, 6.05, 13.399], [1.406, 8.354, 11.75], [7.57, 10.186, 7.332], [3.28, 0.179, 9.518], [2.565, 8.672, 6.558], [9.205, 5.12, 12.624], [9.697, 3.078, 6.489], [2.899, 1.36, 10.496], [3.037, 8.469, 11.745], [4.608, 5.822, 12.237], [2.15, 1.126, 5.958], [9.974, 0.565, 7.396], [9.91, 5.659, 6.366], [6.497, 2.114, 6.719], [3.159, 4.232, 9.898], [7.138, 0.727, 6.148], [8.545, 1.703, 10.429], [8.919, 4.444, 6.837], [8.658, 4.427, 8.456], [4.135, 9.626, 8.661], [7.352, 3.95, 9.309], [5.022, 8.936, 9.859], [0.315, 5.879, 16.658], [6.092, 4.233, 8.334], [0.772, 6.828, 12.311], [2.488, 2.455, 6.854], [8.942, 10.105, 8.214], [6.124, 3.7, 6.79], [1.508, 7.546, 6.076], [8.492, 1.073, 5.303], [7.21, 4.547, 10.772], [8.859, 0.242, 9.762], [9.505, 6.699, 10.388], [3.309, 4.565, 8.32], [6.03, 0.002, 5.202], [0.724, 1.404, 5.226], [3.726, 2.73, 10.167], [3.646, 2.707, 22.107], [5.396, 3.823, 22.388], [0.149, 5.234, 21.906], [5.389, 5.194, 23.857], [1.871, 9.328, 16.635], [7.386, 0.232, 19.868], [0.116, 5.231, 19.844], [7.149, 1.24, 23.498], [7.146, 10.484, 21.916], [5.307, 3.99, 20.156], [1.895, 10.444, 23.87], [7.596, 3.771, 12.581], [7.143, 7.958, 22.099], [7.237, 7.085, 17.839], [2.006, 9.28, 20.319], [9.554, 1.475, 17.051], [0.317, 0.218, 16.256], [8.924, 8.216, 18.449], [1.877, 8.259, 18.484], [2.181, 1.552, 13.782], [3.634, 5.234, 21.906], [5.356, 3.067, 18.244], [8.9, 3.822, 22.391], [8.893, 5.197, 23.858], [3.809, 1.583, 18.536], [5.244, 6.717, 19.683], [8.901, 10.445, 23.868], [5.396, 10.445, 23.871], [5.394, 9.075, 22.398], [3.533, 5.531, 19.634], [3.643, 10.483, 21.914], [1.743, 6.619, 19.794], [0.148, 2.707, 22.109], [3.64, 6.485, 23.492], [1.896, 3.825, 22.395], [5.09, 3.471, 14.613], [0.148, 10.485, 21.91], [0.142, 7.959, 22.102], [5.4, 2.387, 23.917], [1.888, 7.638, 23.921], [9.003, 4.11, 20.293], [5.449, 9.687, 20.16], [3.675, 9.418, 18.442], [3.647, 1.238, 23.498], [7.263, 3.75, 14.579], [9.171, 6.624, 19.584], [0.99, 2.972, 12.548], [1.899, 2.387, 23.925], [5.394, 7.635, 23.92], [9.22, 1.091, 20.043], [7.293, 9.603, 18.098], [7.141, 6.488, 23.487], [0.064, 9.673, 18.775], [7.139, 5.233, 21.902], [3.463, 0.192, 19.92], [8.894, 9.075, 22.394], [0.148, 1.236, 23.498], [2.969, 1.02, 12.056], [6.652, 1.558, 18.595], [5.485, 8.233, 18.335], [7.15, 2.708, 22.104], [8.89, 7.637, 23.918], [3.603, 4.218, 18.093], [1.868, 4.039, 20.206], [1.892, 9.075, 22.395], [3.642, 7.958, 22.108], [6.894, 4.278, 17.838], [5.65, 4.729, 12.854], [1.893, 5.195, 23.868], [8.897, 2.388, 23.924], [1.467, 1.196, 19.742], [0.142, 6.489, 23.491], [6.775, 0.108, 14.445], [3.75, 0.166, 16.553], [5.163, 5.276, 15.618], [1.868, 2.851, 18.168], [4.978, 8.539, 16.403], [3.398, 6.939, 17.907], [5.324, 2.254, 16.256], [7.588, 0.785, 16.496], [7.359, 5.42, 16.109], [3.962, 0.413, 14.385], [9.459, 5.66, 15.871], [0.375, 0.807, 14.343], [8.578, 9.055, 20.266], [3.715, 6.831, 15.705], [2.023, 1.55, 16.279], [0.207, 7.315, 17.513], [7.199, 5.442, 19.681], [1.551, 4.995, 13.523], [9.162, 9.657, 15.714], [9.169, 9.82, 13.501]]}, "structure_after_r2SCAN": {"cell_angstrom": [10.5, 10.5, 29.0], "elements": "O Si O O O Si Si Si Si O O Si O O O O Si O O O O O O Si O Si O O O O O Si O O O O Si O O Si O O Si O Si Si O O O Si Si Si Si O Si Si O Si O O O Si Si O O O O O O O O O O Hf O O O Hf Hf Hf O O O Hf O O O O Hf Hf Hf Hf O Hf Hf O O O O O Hf Hf O O O Hf Hf Hf O O O O O O O Hf O O O O O O O Hf O O Hf Hf Hf O O Hf O O O O Hf O O O O O O Hf O Tb O Tb O O O Tb Y O O O O Y O O Tb Tb O Tb", "tags": "10011101111111000001100011010111011110101011100001010001110100000111000122221112212121111111212211222121222122221112111221121212211122112211221211111111111111111111", "positions_angstrom": [[3.161, 3.389, 14.036], [4.524, 10.298, 5.738], [1.972, 4.996, 6.284], [0.728, 9.496, 12.476], [9.78, 2.926, 10.377], [0.796, 2.991, 10.9], [3.104, 3.962, 6.855], [0.344, 0.304, 19.712], [5.673, 0.61, 13.336], [1.059, 8.435, 10.079], [5.48, 9.978, 12.158], [9.663, 6.648, 12.008], [1.424, 1.764, 10.08], [7.453, 2.323, 9.498], [4.598, 0.019, 7.376], [3.506, 0.895, 5.075], [0.924, 6.164, 6.75], [7.426, 4.479, 6.132], [9.435, 8.549, 8.448], [0.72, 4.766, 17.5], [5.827, 2.196, 12.92], [1.912, 10.171, 6.68], [0.801, 6.593, 8.319], [9.848, 1.529, 6.083], [8.893, 7.795, 12.803], [4.76, 8.747, 11.373], [3.828, 8.836, 5.514], [8.349, 1.719, 11.997], [4.62, 3.964, 6.188], [1.736, 5.916, 15.313], [4.134, 5.321, 10.735], [10.439, 7.573, 9.29], [3.237, 8.404, 8.033], [1.733, 4.324, 10.551], [5.448, 7.346, 11.847], [3.575, 6.095, 13.206], [1.51, 8.418, 11.638], [7.57, 10.186, 7.332], [3.271, 0.165, 9.501], [2.565, 8.672, 6.558], [9.39, 5.114, 12.542], [9.697, 3.078, 6.489], [2.961, 1.397, 10.43], [3.15, 8.544, 11.681], [4.783, 5.887, 12.119], [2.15, 1.126, 5.958], [9.974, 0.565, 7.396], [9.91, 5.659, 6.366], [6.497, 2.114, 6.719], [3.282, 4.25, 9.895], [7.138, 0.727, 6.148], [8.649, 1.71, 10.394], [8.919, 4.444, 6.837], [8.658, 4.427, 8.456], [4.135, 9.626, 8.661], [7.36, 3.95, 9.299], [5.103, 8.96, 9.78], [0.471, 5.934, 16.347], [6.092, 4.233, 8.334], [0.882, 6.905, 12.21], [2.488, 2.455, 6.854], [8.942, 10.105, 8.214], [6.124, 3.7, 6.79], [1.508, 7.546, 6.076], [8.492, 1.073, 5.303], [7.278, 4.576, 10.75], [8.912, 0.244, 9.746], [9.552, 6.756, 10.379], [3.309, 4.565, 8.32], [6.03, 0.002, 5.202], [0.724, 1.404, 5.226], [3.835, 2.741, 10.122], [3.848, 2.711, 21.755], [5.598, 3.828, 22.036], [0.351, 5.238, 21.555], [5.591, 5.199, 23.505], [2.151, 9.297, 16.301], [7.586, 0.252, 19.539], [0.302, 5.286, 19.5], [7.351, 1.245, 23.146], [7.348, 10.488, 21.564], [5.499, 4.021, 19.838], [2.097, 10.449, 23.518], [7.731, 3.722, 12.498], [7.345, 7.962, 21.747], [7.396, 7.157, 17.518], [2.113, 9.353, 19.98], [9.858, 1.587, 16.834], [0.514, 0.179, 16.123], [9.095, 8.3, 18.005], [2.079, 8.273, 18.163], [2.253, 1.585, 13.699], [3.836, 5.239, 21.555], [5.544, 3.136, 17.953], [9.102, 3.827, 22.039], [9.095, 5.202, 23.506], [4.019, 1.634, 18.241], [5.442, 6.743, 19.389], [9.103, 10.449, 23.516], [5.598, 10.45, 23.519], [5.596, 9.08, 22.046], [3.728, 5.55, 19.316], [3.845, 10.487, 21.562], [1.947, 6.654, 19.478], [0.35, 2.712, 21.757], [3.842, 6.49, 23.14], [2.098, 3.829, 22.043], [5.187, 3.537, 14.425], [0.35, 10.49, 21.558], [0.344, 7.964, 21.75], [5.602, 2.392, 23.566], [2.09, 7.642, 23.57], [9.206, 4.15, 19.949], [5.656, 9.689, 19.835], [3.852, 9.445, 18.177], [3.849, 1.242, 23.146], [7.417, 3.752, 14.471], [9.401, 6.668, 19.127], [0.986, 2.912, 12.526], [2.101, 2.392, 23.573], [5.596, 7.64, 23.568], [9.433, 1.074, 19.72], [7.45, 9.697, 17.764], [7.343, 6.492, 23.135], [0.279, 9.738, 18.365], [7.341, 5.238, 21.551], [3.625, 0.25, 19.595], [9.096, 9.08, 22.042], [0.35, 1.241, 23.146], [3.018, 1.046, 11.976], [6.877, 1.655, 18.334], [5.65, 8.26, 18.047], [7.352, 2.713, 21.752], [9.092, 7.642, 23.567], [3.784, 4.256, 17.766], [2.067, 4.066, 19.864], [2.094, 9.08, 22.043], [3.844, 7.963, 21.756], [7.062, 4.353, 17.494], [5.828, 4.836, 12.791], [2.095, 5.2, 23.517], [9.099, 2.392, 23.573], [1.662, 1.231, 19.393], [0.344, 6.494, 23.14], [6.997, 0.233, 14.237], [4.034, 0.191, 16.278], [5.263, 5.327, 15.407], [2.027, 2.892, 17.826], [5.158, 8.585, 16.107], [3.625, 6.98, 17.63], [5.511, 2.28, 16.006], [7.829, 1.003, 16.28], [7.477, 5.556, 15.78], [4.212, 0.584, 14.153], [9.593, 5.74, 15.599], [0.448, 0.772, 14.226], [8.8, 9.065, 19.879], [3.832, 6.917, 15.414], [2.235, 1.516, 15.974], [0.426, 7.386, 17.157], [7.428, 5.514, 19.33], [1.648, 5.01, 13.263], [9.32, 9.631, 15.696], [9.247, 9.86, 13.404]]}, "notes_on_the_results": {"known_limit": "Where our DFT code holds a lanthanide's 4f shell in the core, it uses pslibrary's PAW files with an added f projector. That projector was set by agreement with VASP, so a repeat in VASP isn't wholly independent. "}, "run_times": ["melt and quench of 2 cells with the learned potential PET-MAD, 64 runs (164 atoms): 2,499 to 4,549 s each on 4 vCPUs (AMD EPYC, Intel Xeon).", "r²SCAN relaxation in our DFT code, 127 runs (164 atoms): 147 to 1,082 s each on 16 vCPUs (AMD EPYC, Intel Xeon).", "HSE06 single point in our DFT code, 4 runs (164 atoms): 562 to 1,181 s each on 16 vCPUs (AMD EPYC, Intel Xeon)."]}